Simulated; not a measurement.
{"formula": "GdNiSi2", "space_group": "Cmcm", "property": "a calculation that gave no result", "of": {"calculation": "a core-hole calculation", "settings": {"element": "Gd", "functional": "hse06"}}, "method": {"name": "a core-hole calculation in HSE06, for the crystal as relaxed in r²SCAN", "program": "dft"}, "notes": ["The remaining notes are on the crystal's structure and ground state.", "r²SCAN can choose the wrong magnetic order in a metal."], "structure": {"cell": {"a": 4.036, "b": 16.328, "c": 3.978}, "sites": [["Gd", "4c", 0, 0.1064, 0.25], ["Ni", "4c", 0, 0.3208, 0.25], ["Si", "4c", 0, 0.4594, 0.25], ["Si", "4c", 0, 0.7502, 0.25]], "relaxed_in": "r²SCAN", "starting_structure": "a calculated one from the Materials Project"}, "ground_state": {"method": "r²SCAN", "program": "dft", "energy_above_hull_meV_per_atom": 0, "magnetic_order": "antiferromagnetic"}, "notes_on_the_results": {"notes": ["The electrons did not reach self-consistency."]}, "run_times": {"this_calculation": ["HSE06 single point (8 atoms, 192 k-points, spin-polarised): 91 s on 16 vCPUs (AMD EPYC).", "HSE06 ΔSCF core-level binding energy from a ground state and a core-hole run, with its SCF unconverged (64 atoms, 24 k-points, spin-polarised): 2.0 h on 32 vCPUs (Intel Xeon).", "Together these used 63 vCPU-hours."]}}